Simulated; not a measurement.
{"formula": "W2AlSi", "space_group": "P4mm", "property": "optical response and colour of a metal", "method": {"name": "r²SCAN", "program": "dft", "known_error": "In our tests on 21 metals, its reflectance near 633 nm missed the measured one by 4 percentage points in the median, but by 19 to 28 in copper, TiN and AuAl₂, and in an earlier test by 38 in VN."}, "notes": ["The spectrum is that of independent particles, without local fields or spin–orbit coupling. The free electrons' damping isn't calculated, but taken as 0.1 eV. The transitions between bands are smeared by 0.1 eV, and their lifetimes, which would smooth peaks and dips, are left out.", "A reflectance is a flat surface's at normal incidence, and the colour is that of its mirror reflection in daylight. They and ε are means over polarisations. The film is free-standing and has that mean ε, and the sunlight is AM1.5G. The sphere is far smaller than the wavelength, and a value for a range is a mean over photon energy.", "The lowest plasmon is taken as the first energy at which ε₁ rises through zero with an ε₂ under 2, or under 5 if that zero is sharp. The strongest peak of energy loss can lie far higher. Over 8 eV ε₁ often grazes zero, so the plasmon can be many eV wide, and another zero could have counted. Its energy hasn't been tested against measurement."], "values": {"unscreened_plasma_energy_of_free_electrons_eV": 3.84, "least_unscreened_plasma_energy_over_polarisations_eV": 2.01, "polarisation_of_plasmon_and_onset": "across c", "lowest_plasmon_eV": 22.87, "interband_onset_eV": null, "reflectance_percent": {"450 nm": 52, "550 nm": 50, "633 nm": 51, "650 nm": 51}, "permittivity_at_633_nm": {"ε1": 19, "ε2": 22}, "interband_ε2": {"0.5 eV": 7.0, "0.75 eV": 9.2, "1 eV": 15, "1.25 eV": 17, "1.5 eV": 15, "2 eV": 21, "3 eV": 22, "5 eV": 20}, "colour_CIELAB": {"L*": 76, "a*": 1, "b*": -1, "C*": 2}, "sunlight_absorbed_by_an_opaque_piece_percent": 50, "daylight_through_a_10_nm_film_percent": 19, "width_of_hyperbolic_range_eV": 0.22, "absorption_of_a_small_sphere_in_water_um2_per_um3": {"400 to 700 nm": 6.8, "700 to 1350 nm": 3.3}, "mean_interband_ε2_from_800_to_2500_nm": 13}, "structure": {"cell": {"a": 3.201, "c": 5.682}, "sites": [["W", "1a", 0, 0, 0], ["W", "1b", 0.5, 0.5, 0.2673], ["Al", "1a", 0, 0, 0.5184], ["Si", "1b", 0.5, 0.5, 0.7641]], "relaxed_in": "r²SCAN", "starting_structure": "a calculated one from the Alexandria database"}, "ground_state": {"method": "r²SCAN", "program": "dft", "energy_above_hull_meV_per_atom": 37, "magnetic_order": "none"}, "notes_on_the_results": {"notes": ["The free electrons' plasma energy is 3.84 eV (4.5 across c and 2.0 along c). The plasmon is given for light polarised across c, where the crystal conducts best. That polarisation's ε₁ first rises through zero at 0.78 eV, but with an ε₂ of 15 that is too damped to count as a plasmon. The lowest zero that is sharp, or has little loss, is the plasmon at 22.87 eV.", "Up to 8 eV, the mean ε₂ of the transitions between bands has local peaks of 23 at 2.8 eV and 23 at 5.3 eV. For light polarised across c, the ε₂ of the transitions between bands is already over 1 at 0.3 eV, the lowest energy that is looked at, so no onset is given. A clear window, in which it stays under 1 just above the plasmon, is looked for only where the plasmon lies under 5 eV.", "At 633 nm, depending on the polarisation, it reflects 54% across c and 45% along c, a contrast of 9 points.", "Between 0.5 and 5 eV, a small sphere of it in water absorbs with its most prominent peak at 0.76 eV, where its cross-section for each volume is 3.8 μm² per μm³ and ε is −1.5 + 15i for the polarisation that absorbs most. By 5 eV that cross-section has risen further, to 25. The sphere's plasmon needs ε₁ near −3.5 and a small ε₂.", "From 0.42 eV to 0.64 eV the crystal is hyperbolic: ε₁ is negative for one polarisation and positive for another, and in both larger in size than ε₂. The loss matters least at 0.48 eV, where ε is −56 + 27i across c and 13 + 6.1i along c. Its lower end is set by the positive ε₁, and just beyond it ε is 6.4 + 7.8i along c. Its upper end is set by the negative ε₁, and just beyond it ε is −15 + 16i across c."]}, "run_times": {"this_property": ["r²SCAN single point with independent-particle optics (4 atoms, 980 k-points, 245-point k-mesh for the optics, 48 bands, k·p interpolation between the k-points): 26 s on 4 vCPUs (AMD EPYC)."]}}